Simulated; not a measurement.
{"formula": "Eu2AuGe3", "space_group": "Fmmm", "property": "surface energy and work function", "of": {"face": "(1 1 1)", "termination": "AuGe, with 2 Eu at 0.48 Å beneath it as cut"}, "method": {"name": "r²SCAN on a slab", "program": "dft", "known_error": "In our r²SCAN tests on four faces of Fe and Ni, work functions were 0.25 to 1.0 eV too low, and Fe's mean surface energy matched measurement; other magnets' are untested."}, "notes": ["The slab was started in the crystal's magnetic order, and no other was tried at the face.", "The surface stress is rough: in our test on one face of a metal, it went from 0.8 to 1.9 N/m with the mesh and the thickness.", "The moments are sizes, for each element's outermost atoms, however deep those lie. Each is within a sphere whose radius is about 0.4 of its atom's shortest bond, so a change in that bond at the face changes the value by that alone.", "The cut breaks 16.1 Eu–Ge (3.33 to 3.35 Å), 8.1 Eu–Au (3.33 to 3.34 Å) and 4.0 Au–Ge (2.50 Å) bonds per nm², for the two new faces together.", "The slab is bare and stoichiometric. A learned potential (PET-OMat) chose its cut and starting positions, from which r²SCAN relaxed it, with its middle held. A reconstruction may have been missed, and no other thickness was tried.", "The values leave out spin–orbit coupling.", "The remaining notes are on the crystal's structure and ground state.", "r²SCAN puts Eu's filled 4f levels too high, which narrows the gap of a compound of divalent Eu or closes it, and its volume can be 5% too small.", "r²SCAN can choose the wrong magnetic order in a metal."], "caution": "The crystal's structure or ground state is in some doubt; see the notes after the results.", "values": {"surface_energy_J_per_m2": 0.75, "work_function_eV": 3.48, "tensile_surface_stress_averaged_over_directions_N_per_m": 0.4, "outer_atoms_move_out_from_slab_middle_A": {"Ge": -0.08, "Au": -0.37}, "moment_within_spheres_of_topmost_atoms_μB": {"Eu": 6.85}, "their_moment_within_spheres_in_the_crystal_μB": {"Eu": 6.83}}, "structure": {"cell": {"a": 8.589, "b": 8.865, "c": 14.85}, "sites": [["Eu", "8f", 0.25, 0.25, 0.25], ["Eu", "8h", 0, 0.2466, 0], ["Au", "8i", 0, 0, 0.3335], ["Ge", "8i", 0, 0, 0.1648], ["Ge", "16n", 0.2483, 0, 0.0824]], "relaxed_in": "r²SCAN", "starting_structure": "a measured one from the Crystallography Open Database", "slab": {"atoms": 24, "thickness_A": 11.4, "surface_cell": {"a": 6.17, "b": 8.58, "gamma": 110.4}}}, "ground_state": {"method": "r²SCAN", "program": "dft", "energy_above_hull_meV_per_atom": 0, "magnetic_order": "ferromagnetic", "kind_of_order_is_decided_in_this_method": false}, "notes_on_the_results": {"notes": ["Another cut of this face gives 0.79 J/m².", "The remaining notes are on the crystal's structure and ground state.", "The magnetic order is undecided, since the lowest states are too close to rank with confidence.", "Spin–orbit coupling takes the ground state's density of states at the Fermi level from 0.43 to 0.91 per eV per atom. So large a change may come from a sharp peak, and is then unreliable."]}, "run_times": {"this_property": ["The learned potential PET-OMat, first guess at the structure, which DFT may not use (12 atoms): 11 s on 4 vCPUs (AMD EPYC).", "The learned potential PET-OMat, screening and relaxations of candidate slabs, 3 runs (at most 96 atoms): from 70 s (1 face) to 7.1 min (13 faces) on 16 vCPUs, summing to 10 min.", "r²SCAN relaxation in a fixed cell, 6 runs (spin-polarised, cell with vacuum): from 2.6 min (24 atoms, 36 k-points, 5 steps) to 5.9 min (36 atoms, 25 k-points, 6 steps) on 16 vCPUs (Intel Xeon), summing to 23 min.", "r²SCAN single point, 10 runs (spin-polarised): from 30 s (12 atoms, 9×9×9 k-mesh) to 6.7 min (36 atoms, 49 k-points, cell with vacuum) on 16 vCPUs, summing to 36 min.", "Together these used 18 vCPU-hours.", "These runs were for 6 cuts of its faces together."]}}